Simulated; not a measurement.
{"formula": "Fe4Ni15Si", "space_group": "P4/mmm", "property": "orbital make-up of the electronic states", "method": {"name": "r²SCAN, with Löwdin's projections of the states", "program": "our DFT code", "known_error": "In our tests on 61 crystals, our DFT code and VASP agreed within 0.05 eV on a centre and 1 point on a share nine times in ten, but another choice of orbitals often changes a share by 10 to 60% of itself, and typically moves a centre by 0.1 eV, or by 0.3 for an early metal's d and 0.7 for a metal's p."}, "notes": ["Our DFT code projects the states on free atoms' orbitals, made orthogonal by Löwdin's method, and our own script averages over energy, so counts and shares are approximate.", "A shell's centre is the mean energy of the middle 80% of its filled states, over all its element's atoms, and its marks are the means around their 10% and 90% points. Its count includes its share of the bonds, so a formally empty shell has one too.", "Energies are from the Fermi level, and states are counted down to −12 eV, or −17 for Si 3p. A shell may have gaps between its marks, so its centre is a mean and needn't be a level. Weight in a distant band can pull a mark far out, and the centre too.", "Densities of states are of both spins, and are converged to about 5%, except beside narrow peaks and in dips. Those at the Fermi level are averaged over about 0.1 eV, so beside a steep edge they take in its tail.", "The rest of the states lies in shells that aren't named, such as most elements' outer s, or in no orbital, as between the atoms. Most metals' empty p shells aren't projected on, so their neighbours' counts and shares take in part of that weight.", "The remaining notes are on the crystal's structure and ground state.", "r²SCAN puts the magnetic metals Cr, Fe and Co too low in energy beside many of their compounds, so one that has been made can seem unstable, most of all where that element is among its competing phases.", "r²SCAN can give a metal moments that are too large, or that the real one lacks, and can choose the wrong order."], "caution": "The crystal's structure or ground state is in some doubt; see the notes after the results.", "structure": {"cell": {"a": 3.509, "c": 17.495}, "sites": [["Fe", "2g", 0, 0, 0.1986], ["Fe", "2g", 0, 0, 0.3993], ["Ni", "1c", 0.5, 0.5, 0], ["Ni", "2e", 0, 0.5, 0.5], ["Ni", "2h", 0.5, 0.5, 0.1981], ["Ni", "2h", 0.5, 0.5, 0.3994], ["Ni", "4i", 0, 0.5, 0.0978], ["Ni", "4i", 0, 0.5, 0.2988], ["Si", "1a", 0, 0, 0]], "relaxed_in": "r²SCAN", "starting_structure": "a calculated one from the Alexandria database"}, "values": {"filled_shells": {"Fe 3d": {"electrons_per_atom": 6.6, "centre_eV": -3.85, "lower_mark_eV": -5.6, "upper_mark_eV": -1.5}, "Ni 3d": {"electrons_per_atom": 8.8, "centre_eV": -2.47, "lower_mark_eV": -4.5, "upper_mark_eV": -1.0}, "Si 3p": {"electrons_per_atom": 3.1, "centre_eV": -5.16, "lower_mark_eV": -7.6, "upper_mark_eV": -1.9}}, "states_at_the_fermi_level_per_eV_per_atom": 0.62, "mean_states_per_eV_per_atom_in_ranges_from_the_fermi_level": {"−1.5 to 0 eV": 1.19, "−0.3 to 0 eV": 0.5, "0 to 0.3 eV": 0.61, "0 to 1.5 eV": 0.87}, "shares_at_the_fermi_level_percent": {"Ni 3d": 79, "Fe 3d": 8, "Si 3p": 2, "the rest": 11}, "states_at_the_fermi_level_per_eV_per_atom_of_its_element": {"Fe 3d": 0.25, "Ni 3d": 0.65, "Si 3p": 0.2}}, "ground_state": {"method": "r²SCAN", "program": "our DFT code", "energy_above_hull_meV_per_atom": 9, "magnetic_order": "ferromagnetic", "kind_of_order_is_decided_in_this_method": false}, "notes_on_the_results": {"notes": ["Within 1.5 eV of the Fermi level the density of states, per eV and atom and averaged over about 0.1 eV, is highest (2.98) at the lower end of that range. Within 1.5 eV of the Fermi level it is lowest (0.41) at −0.45 eV.", "The remaining notes are on the crystal's structure and ground state.", "The magnetic order is undecided, since the lowest states are too close to rank with confidence."]}, "run_times": {"this_property": ["Our DFT code, r²SCAN single point with density of states (20 atoms, 300 k-points, 1,444-point k-mesh for the density of states, spin-polarised): 3.0 min on 16 vCPUs (Intel Xeon)."]}}